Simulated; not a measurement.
{"formula": "C18H8N5S2", "space_group": "P2_1/m", "property": "band gap", "method": {"name": "HSE06, without phonons or spin–orbit coupling", "program": "dft", "known_error": "In our tests HSE06 left no gap in two magnets that are measured to have one of about 1 eV or more."}, "notes": ["The calculation keeps the crystal's symmetry, so it could miss a gap that needs orbitals or charges to order, or atoms to pair.", "The remaining notes are on the crystal's structure and ground state.", "Without a U, r²SCAN+rVV10 can turn an insulating salt or complex with moments into a metal."], "caution": "Some of these results are doubtful; see the notes after them.", "values": {"band_gap_eV": 0.0, "sizes_of_the_largest_moments_within_atomic_spheres_μB": {"N": 0.11}}, "structure": {"cell": {"a": 3.693, "b": 12.375, "c": 16.222, "beta": 97.47}, "sites": [["C", "2e", 0.1206, 0.25, 0.2761], ["C", "2e", 0.2878, 0.25, 0.2024], ["C", "2e", 0.6117, 0.25, 0.0542], ["C", "2e", 0.7804, 0.25, 0.9812], ["C", "4f", 0.0289, 0.1533, 0.314], ["C", "4f", 0.1299, 0.6541, 0.0584], ["C", "4f", 0.3691, 0.1513, 0.1638], ["C", "4f", 0.3979, 0.1929, 0.6493], ["C", "4f", 0.4565, 0.6932, 0.4896], ["C", "4f", 0.4732, 0.6511, 0.9076], ["C", "4f", 0.4701, 0.1353, 0.5791], ["H", "4f", 0.3009, 0.0751, 0.1908], ["H", "4f", 0.4115, 0.5748, 0.9356], ["H", "4f", 0.394, 0.6503, 0.5441], ["H", "4f", 0.4719, 0.0479, 0.5802], ["N", "2e", 0.2776, 0.25, 0.7936], ["N", "4f", 0.0486, 0.5776, 0.0931], ["N", "4f", 0.0494, 0.5735, 0.6548], ["S", "4f", 0.3152, 0.1389, 0.7433]], "relaxed_in": "r²SCAN+rVV10", "starting_structure": "a measured one from the Crystallography Open Database"}, "ground_state": {"method": "r²SCAN+rVV10", "program": "dft", "energy_above_hull_meV_per_atom": 371, "band_gap_eV": 0.0, "magnetic_order": "ferromagnetic", "kind_of_order_is_decided_in_this_method": false}, "notes_on_the_results": {"notes": ["It isn't counted as a half-metal in HSE06: the majority spin has a gap of 0.28 eV, but the Fermi level lies at or beyond its lower edge.", "HSE06's run for the gap ends with other moments than the ground state's: the net moment per formula unit goes from 0.36 to 0.67 μB.", "The remaining notes are on the crystal's structure and ground state.", "Its volume ends 6% smaller than in the measured structure from which it began. The calculation leaves out thermal and zero-point expansion.", "The magnetic order is undecided, since no order with opposed spins was tried. DFT often gives a metal weak moments that the real one lacks, so this one's may not be real.", "The ground state's Fermi level lies about 0.2 eV above a gap of about 0.9 eV, with 2 electrons between them for every 66 atoms, and about 0.9 eV below a gap of about 1.5 eV, with 6 holes between them for every 66 atoms."]}, "run_times": {"this_property": ["HSE06 single point with band energies (66 atoms, 12 k-points, bands at 7 k-points, spin-polarised): 1.8 min on 32 vCPUs (Intel Xeon)."]}}